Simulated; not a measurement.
{"formula": "Ba2AlGe", "space_group": "Amm2", "property": "optical response and colour of a metal", "method": {"name": "r²SCAN", "program": "dft", "known_error": "In our tests on 21 metals, its reflectance near 633 nm missed the measured one by 4 percentage points in the median, but by 19 to 28 in copper, TiN and AuAl₂, and in an earlier test by 38 in VN."}, "notes": ["The spectrum is that of independent particles, without local fields or spin–orbit coupling. The free electrons' damping isn't calculated, but taken as 0.1 eV. The transitions between bands are smeared by 0.1 eV, and their lifetimes, which would smooth peaks and dips, are left out.", "A reflectance is a flat surface's at normal incidence, and the colour is that of its mirror reflection in daylight. They and ε are means over polarisations. The film is free-standing and has that mean ε, and the sunlight is AM1.5G. The sphere is far smaller than the wavelength, and a value for a range is a mean over photon energy. The dip is the lowest clear local minimum from 390 to 750 nm, and its place is only rough.", "These are the figures of the magnetic order that is given, and can change much with that order. The plasma energy and colour can be far off if the moments are false.", "The lowest plasmon is taken as the first energy at which ε₁ rises through zero with an ε₂ under 2, or under 5 if that zero is sharp. The strongest peak of energy loss can lie far higher. Over 8 eV ε₁ often grazes zero, so the plasmon can be many eV wide, and another zero could have counted. Its energy hasn't been tested against measurement."], "caution": "The crystal's structure or ground state is in some doubt; see the notes after the results.", "structure": {"cell": {"a": 4.375, "b": 5.089, "c": 12.666}, "sites": [["Ba", "2a", 0, 0, 0], ["Ba", "2b", 0.5, 0, 0.28], ["Al", "2a", 0, 0, 0.6937], ["Ge", "2b", 0.5, 0, 0.577]], "relaxed_in": "r²SCAN", "starting_structure": "a guess, made by putting other elements into a known structure and scaling its cell"}, "values": {"unscreened_plasma_energy_of_free_electrons_eV": 1.64, "least_unscreened_plasma_energy_over_polarisations_eV": 0.68, "polarisation_of_plasmon_and_onset": "along a", "lowest_plasmon_eV": 9.81, "interband_onset_eV": 0.3, "reflectance_percent": {"450 nm": 44, "550 nm": 40, "633 nm": 40, "650 nm": 40}, "permittivity_at_633_nm": {"ε1": 6.6, "ε2": 13}, "dip_in_reflectance": {"wavelength_nm": 630, "reflectance_percent": 40}, "interband_ε2": {"0.5 eV": 6.6, "0.75 eV": 11, "1 eV": 13, "1.25 eV": 14, "1.5 eV": 14, "2 eV": 13, "3 eV": 12, "5 eV": 5.4}, "colour_CIELAB": {"L*": 70, "a*": 1, "b*": -4, "C*": 4}, "sunlight_absorbed_by_an_opaque_piece_percent": 58, "daylight_through_a_10_nm_film_percent": 34, "width_of_hyperbolic_range_eV": 0.0, "absorption_of_a_small_sphere_in_water_um2_per_um3": {"400 to 700 nm": 15, "700 to 1350 nm": 4.8}, "mean_interband_ε2_from_800_to_2500_nm": 12}, "ground_state": {"method": "r²SCAN", "program": "dft", "energy_above_hull_meV_per_atom": 45, "magnetic_order": "ferromagnetic", "kind_of_order_is_decided_in_this_method": false}, "notes_on_the_results": {"notes": ["The free electrons' plasma energy is 1.64 eV (2.1 along a, 1.8 along b and 0.7 along c). The plasmon is given for light polarised along a, where the crystal conducts best. That polarisation's ε₁ first rises through zero at 0.36 eV, but with an ε₂ of 11 that is too damped to count as a plasmon. The lowest zero that is sharp, or has little loss, is the plasmon at 9.81 eV.", "Up to 8 eV, the mean ε₂ of the transitions between bands has a local peak of 16 at 1.2 eV. For light polarised along a, the ε₂ of the transitions between bands first reaches 1 at 0.30 eV. A clear window, in which it stays under 1 just above the plasmon, is looked for only where the plasmon lies under 5 eV.", "At 633 nm, by axis, ε is 5.4 + 11i along a, 5.1 + 9.6i along b and 9.3 + 17i along c. Depending on the polarisation, it reflects 38% along a, 35% along b and 46% along c, a contrast of 10 points by the unrounded values.", "The absorption of a small sphere of it in water has no strong, clear peak between 0.5 and 5 eV, but rises to 100 μm² per μm³ by 5 eV. The sphere's plasmon needs ε₁ near −3.5 and a small ε₂.", "From 2.80 eV to 4.58 eV, ε₁ is negative for one polarisation and positive for another, and that is the widest of several such stretches. But to count as hyperbolic it has to be larger in size than ε₂ in both, and no such range is 0.05 eV wide. Within that stretch it comes nearest at 3.20 eV, where ε is −3.3 + 11i along a, 2.6 + 8.8i along b and 0.70 + 12i along c.", "The remaining notes are on the crystal's structure and ground state.", "The magnetic order is undecided, since no order with opposed spins was tried. DFT often gives a metal weak moments that the real one lacks, so this one's may not be real."]}, "run_times": {"this_property": ["r²SCAN single point with independent-particle optics (4 atoms, 1,536 k-points, 768-point k-mesh for the optics, 67 bands, k·p interpolation between the k-points, spin-polarised): 45 s on 16 vCPUs (AMD EPYC)."]}}